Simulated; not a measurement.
{"formula": "TmTiGe", "space_group": "P4/nmm", "property": "a calculation that gave no result", "of": {"calculation": "the spins' linear response", "settings": {"transition": "Curie", "functional": "r2SCAN"}}, "method": {"name": "the spins' linear response, for the crystal as relaxed in r²SCAN", "program": "our DFT code"}, "notes": ["The remaining notes are on the crystal's structure and ground state.", "Tm is calculated as trivalent, with its 4f electrons held in the core, so their moment and levels are left out. Its PAW file is pslibrary's, regenerated with an added f projector that was set by agreement with VASP.", "r²SCAN can give a metal moments that are too large, or that the real one lacks, and can choose the wrong order."], "caution": "The crystal's structure or ground state is in some doubt; see the notes after the results.", "structure": {"origin_choice": 2, "cell": {"a": 4.004, "c": 7.586}, "sites": [["Tm", "2c", 0.25, 0.25, 0.3469], ["Ti", "2a", 0.75, 0.25, 0], ["Ge", "2c", 0.25, 0.25, 0.7515]], "relaxed_in": "r²SCAN", "starting_structure": "a calculated one from the Materials Project"}, "ground_state": {"method": "r²SCAN", "program": "our DFT code", "energy_above_hull_meV_per_atom": 0, "magnetic_order_without_4f_moments": "ferromagnetic"}, "notes_on_the_results": {"notes": ["The calculation in r²SCAN gave no ordering temperature. The response couldn't be completed, as happens where a moment dies on the finer mesh or the state is unstable, so there are no values.", "The remaining notes are on the crystal's structure and ground state.", "Learned potentials relaxed some other structures of this formula and put them higher, and DFT didn't calculate them, so one may still be lower."]}, "run_times": {"this_calculation": ["Our DFT code, r²SCAN single point (6 atoms, 128 k-points, spin-polarised, light settings): 7 s on 4 vCPUs (AMD EPYC).", "Our DFT code, r²SCAN single point with exchange couplings, stopped by an error (6 atoms, 864 k-points, spin-polarised): 84 s on 16 vCPUs (AMD EPYC).", "Together these used 23 vCPU-minutes."]}}